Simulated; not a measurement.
{"formula": "LiNp2I8", "space_group": "P-1", "property": "Mössbauer parameters", "of": {"nucleus": "237Np"}, "method": {"name": "r²SCAN+rVV10", "program": "dft", "known_error": "In our tests its isomer shifts missed 6 measured ones by 6 mm/s on average, of a range of 92."}, "notes": ["The parameters are for atoms at rest. They are calculated with harder PAW data than usual. Velocities are for the γ ray of 59.54 keV. The coupling is eQVzz, for the ground level's tabulated quadrupole moment Q of +3886 mb (Stone, IAEA, INDC(NDS)-0833, 2021).", "The isomer shift is against NpAl₂, from the density at the nucleus by a straight line that is fitted to the measured shifts of 6 sites. So few sites, of which only one is in a metal, make the known error itself unsure. The one of Np(VI) was missed by 16 mm/s when it was left out of the fit. We haven't compared this nucleus's calculated couplings with measured ones.", "Spin–orbit coupling is left out, which can move the gradients at and beside Np and I. In our tests it moved some heavy elements' by next to nothing, and Bi's in Bi₂Se₃ by over half.", "The gradients are those of the magnetic state, whose order, uneven filling of the orbitals or slight distortion can give a site a gradient or an asymmetry that the structure's symmetry forbids.", "The remaining notes are on the crystal's structure and ground state.", "A partly filled 5f shell has several states in r²SCAN, and a calculation can end in one that is up to 0.1 eV per atom above the lowest, with another gap and another ranking of the magnetic orders.", "The ground state's moments on neptunium are the spins alone, without the orbital moments that spin–orbit coupling brings. The real moments on neptunium, and their order, may be quite different, or they may vanish.", "r²SCAN puts the filled 5f levels of neptunium too high and the empty ones too low, so the real gap may be much wider than r²SCAN's, as it was by 1.5 to 2 eV in our tests of three dioxides.", "The ground state leaves out spin–orbit coupling, which may narrow its gap.", "r²SCAN+rVV10 can choose the wrong magnetic order, or give one to a crystal that really has none."], "caution": "The crystal's structure or ground state is in some doubt; see the notes after the results.", "structure": {"cell": {"a": 7.854, "b": 7.944, "c": 8.453, "alpha": 86.71, "beta": 89.79, "gamma": 62.52}, "sites": [["Li", "1a", 0, 0, 0], ["Np", "2i", 0.2428, 0.0193, 0.635], ["I", "2i", -0.0015, 0.1977, 0.3247], ["I", "2i", 0.0515, 0.6716, 0.1842], ["I", "2i", 0.4343, 0.794, 0.9279], ["I", "2i", 0.4458, 0.2686, 0.5744]], "relaxed_in": "r²SCAN+rVV10", "starting_structure": "a calculated one from the Alexandria database"}, "values": {"sites": {"Np": {"isomer_shift_mm_per_s": 13, "quadrupole_coupling_mm_per_s": null}}}, "ground_state": {"method": "r²SCAN+rVV10", "program": "dft", "energy_above_hull_meV_per_atom": 58, "magnetic_order": "ferromagnetic", "kind_of_order_is_decided_in_this_method": false}, "notes_on_the_results": {"notes": ["At Np the calculation gives a quadrupole coupling eQVzz of +25.66 mm/s, from Vzz = +13.1 at 69° to its shortest bond (to I) and η = 0.25, with Vzz in 10²¹ V/m².", "No quadrupole coupling is given as a value, since the f shell may be partly filled, and this calculation can't be relied on for which of its orbitals are filled.", "No hyperfine field is given, since at Np it usually comes mostly from the 5f electrons' orbital moment, which needs spin–orbit coupling.", "The remaining notes are on the crystal's structure and ground state.", "The crystal's relaxation moved far from the starting structure.", "The magnetic order is undecided, since the lowest states are too close to rank with confidence.", "The gap depends on the order: in r²SCAN+rVV10 and on the same k-points, another state, with opposed spins and no net moment, has a gap of 0.22 eV."]}, "run_times": {"this_property": ["r²SCAN+rVV10 single point with electric field gradients, 2 runs (11 atoms, spin-polarised, 800 eV cutoff): 31 min (216 k-points) and 39 min (448 k-points) on 32 vCPUs (Intel Xeon)."]}}